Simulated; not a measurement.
{"molecule": "AuCl(N2)", "what": "How chloro(dinitrogen)gold ionises, takes up an electron and breaks into ions, in the gas", "formula": "AuClN2", "ligands": {"N2": "dinitrogen"}, "about": "Each species is calculated as one molecule in vacuum, in its lowest form found. Molecules are chosen to fill series, and some have never been made.", "series": ["The ions of MCl(N2), in the gas", "The ions of AuClL (L neutral), in the gas", "Ions by the loss of Cl from MCl(N2), in the gas", "Ions by the loss of Cl from AuClL (L neutral), in the gas", "Ions by the loss of N2 from MCl(N2), in the gas", "Ions by the loss of L from AuClL (L neutral), in the gas"], "method": {"program": "PySCF 2.15.1, with density fitting. Our own code converges most of its orbitals, by direct minimisation, moves the atoms, and does some of its sums in a faster order.", "structures": "Relaxed in ωB97X-D3(BJ) and def2-TZVP (def2-SVP on C and H past 12 atoms), with core potentials beyond Kr, and with diffuse s and p functions for an anion. Differences of its forces gave the harmonic vibrations. Hirshfeld's charges and spins rest on spherical, spin-restricted Hartree–Fock atoms in their ground configurations, with fractional fillings.", "search": "A neutral's shapes, conformers and spins were searched with the learned potential OrbMol-v2, and then with DFT. Each ion was relaxed in its likely spins, first in def2-SVP, from the neutral's structure, from forms that the potential proposed and, with up to 8 atoms, from stretched and bent ones. It's the lowest form that any start reached, even if its bonds changed. Other isomers weren't searched for, and may lie lower. For AuCl(N2)⁻, a low form with other bonds that the search had passed over was then tried in ωB97M-V. Whatever its spin, such a further form is given only if, with the shared terms, it's over 0.05 eV below the first in ωB97M-V, and below it in another functional too.", "energies": "Differences of single points on those structures, with all electrons and scalar relativity (X2C), in x2c-TZVPPall with diffuse s, p and d functions (on H, x2c-TZVPall with a diffuse s). Each electronic state is the lowest found in ωB97X-D3(BJ), and the other methods start from it. Open shells are unrestricted, and so is a singlet where that was found to lower it. The main method is ωB97M-V, whose VV10 term is added after convergence, and B2GP-PLYP is a double hybrid. Each species has the spin that is lowest in ωB97M-V, unless all three other functionals put another lower. PBE0, and r²SCAN more so, tend to spread a hole or an extra electron too widely, which makes such ions too stable. An anion counts only if it holds its electron, in ωB97M-V and at its own structure, since the energy of one that doesn't depends on the basis.", "CCSD(T)": "On BHandHLYP's determinant of the same state, in x2c-QZVPPall with diffuse s to f functions (on H, x2c-TZVPPall with diffuse s and p). The empty orbitals are cut to the natural ones with fillings over about 10⁻⁴, and MP2 adds the rest. The valence is correlated, with the outer core of groups 1 to 12 and the filled d shell of groups 13 and 14. It isn't extrapolated to a complete basis.", "shared_terms": "Every method's value includes the same spin–orbit shift, from two-component X2C with Boettger's screening, in a split-valence basis, with 30% exact and 70% non-collinear Slater exchange, whose spin part is scaled where a transition metal's spin would otherwise change. In tests that scaling itself lowered a state by up to 0.14 eV (2% of an ionisation energy), and which states had it isn't recorded. The shift can also miss much of a degenerate level's lowering, which matters most in small radicals of heavy metals. Adiabatic values and thresholds are for 0 K, with the same unscaled zero-point energies. Vertical ones have none. An affinity is positive where the anion lies below the neutral.", "neutrals_whose_search_was_refined_in_PBE0-D3(BJ)_in_dft": ["AuCl(N2)", "AuCl", "N2"]}, "checks_against_measurements": ["On 24 measured vertical ionisation energies of transition metals' compounds (d⁰ and d¹⁰ halides and oxides, metallocenes and two carbonyls), ωB97M-V is off by a mean of 0.22 eV (2.3%), which passes the limit of 5% that was set beforehand, as do its trends. It had no case like this one, so this counts as unchecked.", "On 23 measured adiabatic ionisation energies of transition metals' compounds (small oxides, carbonyls, Cp compounds and three monofluorides), ωB97M-V is off by a mean of 0.22 eV (2.9%), which passes the limit of 5% that was set beforehand, as do its trends. It had no case like this one, so this counts as unchecked.", "On 36 measured adiabatic electron affinities of transition metals' compounds (mostly oxides and carbonyls, with only two halides), ωB97M-V is off by a mean of 0.20 eV (9.8%), which passes the limit of 12% that was set beforehand, as do its trends. It had no case like this one, so this counts as unchecked.", "On 14 measured vertical detachment energies (two thirds of them of metal halides' closed-shell anions), ωB97M-V is off by a mean of 0.13 eV (2.7%), but that is too few to judge. It gave no value for 1 more. Its mean signed error is -2.0%, and its largest is 0.22 eV. Its differences between related molecules are 17% off, and 5 of the 5 that are clearly not zero have the right sign. The other methods' mean errors are PBE0-D3(BJ) 11.1% on 14, r²SCAN-D4 15.0% on 14, B2GP-PLYP-D3(BJ) 5.4% on 14, CCSD(T) 1.2% on 14.", "On 16 measured thresholds of dissociative ionisation (of halomethanes, three hydrides and three carbonyls), ωB97M-V is off by a mean of 0.25 eV (2.1%), which passes the limit of 3% that was set beforehand, as do its trends. It had no case like this one, so this counts as unchecked.", "Vertical affinities and the other thresholds have no check of their own."], "check_of_the_search": "120 of these molecules, of up to 25 atoms, were drawn at random and calculated again from other starts, with twice the search. Of 63 main-group ones, 59 kept their ionisation energies and adiabatic affinity within 0.05 eV (about 0.5% of an ionisation energy), and in 1 a value changed by over 0.2 eV or only one search found the ion. Of 57 with a transition metal, 54 kept their ionisation energies and adiabatic affinity within 0.05 eV (about 0.5% of an ionisation energy), and in none a value changed by over 0.2 eV or only one search found the ion.", "check_in_a_second_code": "Psi4 1.11 repeated ωB97M-V's single points for 56 small molecules drawn at random, from its own first guess and with no search for the electronic state. Of 99 adiabatic ionisation energies and affinities, 88 agree within 0.02 eV (about 0.2% of an ionisation energy, or 1% of an affinity), and 9 differ by over 0.1 eV. In 8 of those Psi4's total energies are the higher, as they would be if it stopped in a higher state. The median difference is 0.3 meV. ", "doubts": ["Some of these results are doubtful; see the notes after them."], "ionisation": {"vertical_ionisation_energy": {"eV": {"ωB97M-V": 10.09, "PBE0-D3(BJ)": 10.09, "r²SCAN-D4": 10.12, "B2GP-PLYP-D3(BJ)": 10.16, "CCSD(T)": 10.16}, "agreement": "They agree on its sign, and span 0.07 eV (1% of ωB97M-V's).", "of_which_eV": {"spin–orbit": -0.13}}, "adiabatic_ionisation_energy": {"eV": {"ωB97M-V": 10.06, "PBE0-D3(BJ)": 10.09, "r²SCAN-D4": 10.14, "B2GP-PLYP-D3(BJ)": 10.16, "CCSD(T)": 10.15}, "agreement": "They agree on its sign, and span 0.10 eV (1% of ωB97M-V's).", "of_which_eV": {"zero-point": -0.02, "spin–orbit": -0.12}}, "the_ion's_relaxation_from_the_neutral's_structure_in_ωB97M-V_eV": -0.02, "the_orbital_that_is_emptied_in_ωB97M-V": {"percent_on": {"Cl 3p": 81, "Au 5d": 16}, "rms_radius_Å": 1.6, "without_that_electron_it_is_a": "doublet"}}, "attachment": {"vertical_electron_affinity": {"eV": {"ωB97M-V": 0.16, "PBE0-D3(BJ)": 0.31, "r²SCAN-D4": 0.33, "B2GP-PLYP-D3(BJ)": 0.02, "CCSD(T)": -0.02}, "agreement": "They leave its sign open, as one is within 0.05 eV of zero, and span 0.35 eV (219% of ωB97M-V's).", "of_which_eV": {"spin–orbit": 0.08}}, "adiabatic_electron_affinity": {"the_ion_is": "loosely held pieces", "eV": {"ωB97M-V": 0.99, "PBE0-D3(BJ)": 0.9, "r²SCAN-D4": 0.87, "B2GP-PLYP-D3(BJ)": 0.93, "CCSD(T)": 1.04}, "agreement": "They agree on its sign, and span 0.17 eV (17% of ωB97M-V's).", "of_which_eV": {"zero-point": 0.07, "spin–orbit": -0.08}}, "anion's_vertical_detachment_energy": {"the_ion_is": "loosely held pieces", "eV": {"ωB97M-V": 2.27, "PBE0-D3(BJ)": 2.39, "r²SCAN-D4": 2.59, "B2GP-PLYP-D3(BJ)": 2.42, "CCSD(T)": 2.44}, "agreement": "They agree on its sign, and span 0.32 eV (14% of ωB97M-V's).", "of_which_eV": {"spin–orbit": 0.03}}, "the_ion's_relaxation_from_the_neutral's_structure_in_ωB97M-V_eV": -0.93, "the_extra_electron's_orbital_in_the_relaxed_anion_in_ωB97M-V": {"percent_on": {"Au 6s": 66, "Cl 3p": 17, "Au 5d": 4, "beyond the free atoms' filled and partly filled shells": 10}, "rms_radius_Å": 2.1, "without_that_electron_it_is_a": "singlet"}, "notes": ["AuCl(N2)⁻ has 1 stretched or broken Au–N bond (3.94 Å). Without the long bond, its pieces are AuCl (Hirshfeld charge -0.95) and N2 (Hirshfeld charge -0.05).", "A spectrum is unlikely to show the adiabatic value, since that form is so unlike the neutral, and a barrier may lie between them."]}, "breaking": {"a_threshold_is": "The least energy that an electron has to bring, for two parts at rest in their lowest forms. An ion can appear later than that, since no barrier or rate of breaking is calculated, and attachment happens only at the molecule's resonances, which aren't calculated either. A negative threshold means that the step gives out energy. To break a bond into neutrals or an ion pair, an electron usually has to excite the molecule first, which can take several eV more than the energy given. Only the breaks that are listed were calculated, and another, such as one within a ligand or the loss of H2 or HX, may need less.", "breaks": [{"parts": [{"species": "Au(N2)", "name": "(dinitrogen)gold", "spins": {"Au(N2)": "doublet", "Au(N2)⁺": "singlet", "Au(N2)⁻": "singlet"}, "in_ωB97M-V_eV": {"adiabatic ionisation energy, to Au(N2)⁺ (rearranged)": 7.92, "adiabatic electron affinity": 1.9}, "notes": ["Au(N2) has its N2 only loosely held, 3.3 Å from Au at the nearest, with no true bond.", "Au(N2)⁺ has 1 new Au–N contact at a bonding distance (2.11 Å)."]}, {"species": "Cl", "name": "chlorine atom", "spins": {"Cl": "doublet", "Cl⁺": "triplet", "Cl⁻": "singlet"}, "in_ωB97M-V_eV": {"adiabatic ionisation energy": 12.99, "adiabatic electron affinity": 3.59}}], "thresholds": [{"bond dissociation energy at 0 K": "AuCl(N2) → Au(N2) + Cl", "eV": {"ωB97M-V": 4.04, "PBE0-D3(BJ)": 4.16, "r²SCAN-D4": 4.49, "B2GP-PLYP-D3(BJ)": 4.08, "CCSD(T)": 4.04}, "agreement": "They agree on its sign, and span 0.45 eV (11% of ωB97M-V's).", "of_which_eV": {"zero-point": -0.09, "spin–orbit": 0.1}}, {"dissociative ionisation": "e⁻ + AuCl(N2) → Au(N2)⁺ (rearranged) + Cl + 2 e⁻", "eV": {"ωB97M-V": 11.96, "PBE0-D3(BJ)": 12.28, "r²SCAN-D4": 12.72, "B2GP-PLYP-D3(BJ)": 12.21, "CCSD(T)": 12.15}, "agreement": "They agree on its sign, and span 0.76 eV (6% of ωB97M-V's).", "of_which_eV": {"zero-point": -0.05, "spin–orbit": 0.04}, "dissociation_energy_of_AuCl(N2)⁺_into_these_in_ωB97M-V_eV": 1.89}, {"dissociative ionisation": "e⁻ + AuCl(N2) → Au(N2) + Cl⁺ + 2 e⁻", "eV": {"ωB97M-V": 17.02, "PBE0-D3(BJ)": 17.14, "r²SCAN-D4": 17.52, "B2GP-PLYP-D3(BJ)": 16.97, "CCSD(T)": 16.94}, "agreement": "They agree on its sign, and span 0.58 eV (3% of ωB97M-V's).", "of_which_eV": {"zero-point": -0.09, "spin–orbit": 0.12}, "dissociation_energy_of_AuCl(N2)⁺_into_these_in_ωB97M-V_eV": 6.96}, {"dissociative attachment": "e⁻ + AuCl(N2) → Au(N2)⁻ + Cl", "eV": {"ωB97M-V": 2.14, "PBE0-D3(BJ)": 2.09, "r²SCAN-D4": 2.21, "B2GP-PLYP-D3(BJ)": 1.92, "CCSD(T)": 1.73}, "agreement": "They agree on its sign, and span 0.48 eV (22% of ωB97M-V's).", "of_which_eV": {"zero-point": -0.09, "spin–orbit": 0.08}, "dissociation_energy_of_AuCl(N2)⁻_into_these_in_ωB97M-V_eV": 3.13}, {"dissociative attachment": "e⁻ + AuCl(N2) → Au(N2) + Cl⁻", "eV": {"ωB97M-V": 0.45, "PBE0-D3(BJ)": 0.64, "r²SCAN-D4": 0.92, "B2GP-PLYP-D3(BJ)": 0.57, "CCSD(T)": 0.52}, "agreement": "They agree on its sign, and span 0.47 eV (104% of ωB97M-V's).", "of_which_eV": {"zero-point": -0.09, "spin–orbit": 0.14}, "dissociation_energy_of_AuCl(N2)⁻_into_these_in_ωB97M-V_eV": 1.45}, {"ion pair": "e⁻ + AuCl(N2) → Au(N2)⁺ (rearranged) + Cl⁻ + e⁻", "eV": {"ωB97M-V": 8.37, "PBE0-D3(BJ)": 8.76, "r²SCAN-D4": 9.14, "B2GP-PLYP-D3(BJ)": 8.7, "CCSD(T)": 8.63}, "agreement": "They agree on its sign, and span 0.77 eV (9% of ωB97M-V's).", "of_which_eV": {"zero-point": -0.05, "spin–orbit": 0.08}}]}, {"parts": [{"species": "AuCl", "name": "gold monochloride", "spins": {"AuCl": "singlet", "AuCl⁺": "doublet", "AuCl⁻": "doublet"}, "in_ωB97M-V_eV": {"adiabatic ionisation energy": 10.28, "adiabatic electron affinity": 2.02}}, {"species": "N2", "name": "nitrogen", "spins": {"N2": "singlet", "N2⁺": "doublet"}, "in_ωB97M-V_eV": {"adiabatic ionisation energy": 15.95}, "notes": ["No form of N2⁻ was found that holds its electron and lies less than 1 eV above N2, in ωB97X-D3(BJ) and without zero-point energy."]}], "thresholds": [{"bond dissociation energy at 0 K": "AuCl(N2) → AuCl + N2", "eV": {"ωB97M-V": 1.1, "PBE0-D3(BJ)": 1.29, "r²SCAN-D4": 1.48, "B2GP-PLYP-D3(BJ)": 1.29, "CCSD(T)": 1.19}, "agreement": "They agree on its sign, and span 0.38 eV (35% of ωB97M-V's).", "of_which_eV": {"zero-point": -0.07, "spin–orbit": 0.1}}, {"dissociative ionisation": "e⁻ + AuCl(N2) → AuCl⁺ + N2 + 2 e⁻", "eV": {"ωB97M-V": 11.38, "PBE0-D3(BJ)": 11.56, "r²SCAN-D4": 11.76, "B2GP-PLYP-D3(BJ)": 11.67, "CCSD(T)": 11.57}, "agreement": "They agree on its sign, and span 0.38 eV (3% of ωB97M-V's).", "of_which_eV": {"zero-point": -0.08, "spin–orbit": -0.05}, "dissociation_energy_of_AuCl(N2)⁺_into_these_in_ωB97M-V_eV": 1.31}, {"dissociative ionisation": "e⁻ + AuCl(N2) → AuCl + N2⁺ + 2 e⁻", "eV": {"ωB97M-V": 17.05, "PBE0-D3(BJ)": 17.02, "r²SCAN-D4": 17.04, "B2GP-PLYP-D3(BJ)": 16.85, "CCSD(T)": 16.73}, "agreement": "They agree on its sign, and span 0.32 eV (2% of ωB97M-V's).", "of_which_eV": {"zero-point": -0.08, "spin–orbit": 0.1}, "dissociation_energy_of_AuCl(N2)⁺_into_these_in_ωB97M-V_eV": 6.99}, {"dissociative attachment": "e⁻ + AuCl(N2) → AuCl⁻ + N2", "eV": {"ωB97M-V": -0.92, "PBE0-D3(BJ)": -0.82, "r²SCAN-D4": -0.79, "B2GP-PLYP-D3(BJ)": -0.84, "CCSD(T)": -0.96}, "agreement": "They agree on its sign, and span 0.17 eV (18% of ωB97M-V's).", "of_which_eV": {"zero-point": -0.08, "spin–orbit": 0.08}, "dissociation_energy_of_AuCl(N2)⁻_into_these_in_ωB97M-V_eV": 0.07}, {"ion pair": "e⁻ + AuCl(N2) → AuCl⁻ + N2⁺ + e⁻", "eV": {"ωB97M-V": 15.03, "PBE0-D3(BJ)": 14.91, "r²SCAN-D4": 14.77, "B2GP-PLYP-D3(BJ)": 14.72, "CCSD(T)": 14.58}, "agreement": "They agree on its sign, and span 0.45 eV (3% of ωB97M-V's).", "of_which_eV": {"zero-point": -0.09, "spin–orbit": 0.08}}]}], "notes": ["In ωB97M-V the lowest dissociative ionisation here is e⁻ + AuCl(N2) → AuCl⁺ + N2 + 2 e⁻, at 11.38 eV. It's the lowest in the other methods too.", "In ωB97M-V the lowest dissociative attachment here is e⁻ + AuCl(N2) → AuCl⁻ + N2, at -0.92 eV. It's the lowest in the other methods too."]}, "structures": [{"species": "AuCl(N2)", "spin": "singlet", "in_ωB97X-D3(BJ)": {"parts": [{"part": "Au", "count": 1, "Hirshfeld_charge_e": 0.24}, {"part": "Cl", "count": 1, "distances_Å": {"Au–Cl": 2.223}, "Hirshfeld_charge_e": -0.34}, {"part": "N2", "count": 1, "distances_Å": {"Au–N": 2.002}, "Hirshfeld_charge_e": 0.1}], "angles_degrees": {"Cl–Au–N": [180]}, "zero_point_energy_eV": 0.248, "harmonic_wavenumbers_cm⁻¹": "82 83 316 316 329 402 2476", "atoms_Å": "Au 0.000 0.000 0.000; Cl -1.317 1.762 0.322; N 1.186 -1.587 -0.294; N 1.832 -2.451 -0.457"}}, {"species": "AuCl(N2)⁺", "spin": "doublet", "⟨S²⟩_in_ωB97M-V": 0.75, "starts_relaxed": {"by the learned potential": 18, "by DFT": 5}, "in_ωB97X-D3(BJ)": {"parts": [{"part": "Au", "count": 1, "Hirshfeld_charge_e": 0.52, "Hirshfeld_spin": 0.2}, {"part": "Cl", "count": 1, "distances_Å": {"Au–Cl": 2.211}, "Hirshfeld_charge_e": 0.25, "Hirshfeld_spin": 0.79}, {"part": "N2", "count": 1, "distances_Å": {"Au–N": 2.077}, "Hirshfeld_charge_e": 0.23, "Hirshfeld_spin": 0.01}], "angles_degrees": {"Cl–Au–N": [180]}, "zero_point_energy_eV": 0.233, "harmonic_wavenumbers_cm⁻¹": "32 58 240 268 302 339 2514", "atoms_Å": "Au 0.000 0.000 0.000; Cl -1.289 1.764 0.343; N 1.211 -1.655 -0.329; N 1.846 -2.521 -0.505"}}, {"species": "AuCl(N2)⁻", "spin": "doublet", "⟨S²⟩_in_ωB97M-V": 0.75, "starts_relaxed": {"by the learned potential": 14, "by DFT": 6}, "in_ωB97X-D3(BJ)": {"parts": [{"part": "Au", "count": 1, "Hirshfeld_charge_e": -0.4, "Hirshfeld_spin": 0.84}, {"part": "Cl", "count": 1, "distances_Å": {"Au–Cl": 2.419}, "Hirshfeld_charge_e": -0.55, "Hirshfeld_spin": 0.15}, {"part": "N2", "count": 1, "distances_Å": {"Au–N": 3.94}, "Hirshfeld_charge_e": -0.05, "Hirshfeld_spin": 0.01}], "angles_degrees": {"Cl–Au–N": [66]}, "zero_point_energy_eV": 0.182, "harmonic_wavenumbers_cm⁻¹": "25 39 55 72 242 2497", "atoms_Å": "Au 0.000 0.000 0.000; Cl 2.182 -0.608 -0.850; N -0.032 -1.306 -3.718; N 0.116 -0.240 -3.894"}}], "notes_on_the_results": {"doubts": ["ωB97M-V is 0.45 eV from CCSD(T) for e⁻ + AuCl(N2) → AuCl⁻ + N2⁺ + e⁻ (and over 0.35 eV for 1 more threshold), so the main value is unsure."]}, "run_times": ["ωB97X-D3(BJ) relaxations of a neutral species, with its vibrations, and its single points in four functionals and with spin–orbit coupling, and its ions at that structure, its Hartree–Fock orbitals and its dipole in small fields, in PySCF, 5 runs (1 to 4 atoms): 20 to 324 s each on 4 vCPUs (AMD EPYC).", "CCSD(T) in a quadruple-zeta basis, in PySCF, 6 runs (4 atoms): 100 to 771 s each on 16 vCPUs (AMD EPYC).", "search over the ions' shapes, conformers and spins, with the learned potential OrbMol-v2, 2 runs (3 to 4 atoms): 26 to 27 s each on 4 vCPUs (AMD EPYC).", "ωB97X-D3(BJ) relaxations of a cation, with its vibrations, and its single points in four functionals and with spin–orbit coupling, in PySCF, 5 runs (1 to 4 atoms): 14 to 381 s each on 4 vCPUs (AMD EPYC).", "ωB97X-D3(BJ) relaxations of an anion, with its vibrations, and its single points in four functionals and with spin–orbit coupling, in PySCF, 4 runs (1 to 4 atoms): 13 to 811 s each on 4 vCPUs (AMD EPYC).", "ωB97X-D3(BJ) relaxations of an anion, with a single point in ωB97M-V, in PySCF (4 atoms): 154 s on 4 vCPUs (Intel Xeon).", "search over shapes, conformers and spins, with the learned potential OrbMol-v2 (3 atoms): 13 s on 4 vCPUs (AMD EPYC).", "CCSD(T) in a quadruple-zeta basis, in PySCF, 9 runs (2 to 3 atoms): 60 to 224 s each on 8 vCPUs (AMD EPYC, Intel Xeon).", "CCSD(T) in a quadruple-zeta basis, in PySCF, 5 runs (1 to 2 atoms): 6 to 13 s each on 4 vCPUs (AMD EPYC).", "ωB97X-D3(BJ) relaxations of an anion, in PySCF (2 atoms): 14 s on 4 vCPUs (AMD EPYC)."]}